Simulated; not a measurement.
{"formula": "NiAuIn2", "space_group": "P-3m1", "property": "surface energy and work function", "of": {"face": "(0 0 0 1)", "termination": "half a plane of Au, with In at 1.51 Å beneath it as cut"}, "method": {"name": "r²SCAN on a slab", "program": "dft", "known_error": "In our r²SCAN tests, work functions were 0.2 eV too low on average and up to 0.7 (37 faces of 16 crystals), and five elements' mean surface energies within 21% of measurement; compounds' are untested."}, "notes": ["The slab has no spin, so any moment that Ni would take up at the face is left out.", "The surface stress is rough: in our test on one face of a metal, it went from 0.8 to 1.9 N/m with the mesh and the thickness.", "The cut leaves half of one plane on each side, and a face that ends in a whole plane can have very different values.", "The cut breaks 19.9 Au–In (2.85 Å) and 6.6 Ni–Au (2.60 Å) bonds per nm², for the two new faces together.", "The slab is bare and stoichiometric. A learned potential (PET-OMat) chose its cut and starting positions, from which r²SCAN relaxed it. A reconstruction may have been missed, and no other thickness was tried.", "The values leave out spin–orbit coupling."], "values": {"surface_energy_J_per_m2": 1.18, "work_function_eV": 3.76, "tensile_surface_stress_averaged_over_directions_N_per_m": 0.1, "outer_atoms_move_out_from_slab_middle_A": {"Au": -0.18}}, "structure": {"cell": {"a": 4.176, "c": 5.209}, "sites": [["Ni", "1a", 0, 0, 0], ["Au", "1b", 0, 0, 0.5], ["In", "2d", "1/3", "2/3", 0.21]], "relaxed_in": "r²SCAN", "starting_structure": "a calculated one, made by putting other elements into a structure from the Materials Project or the Crystallography Open Database and relaxing it with the learned potential PET-OMat", "slab": {"atoms": 24, "thickness_A": 15.6, "surface_cell": {"a": 4.18, "b": 7.23, "gamma": 90.0}}}, "ground_state": {"method": "r²SCAN", "program": "dft", "energy_above_hull_meV_per_atom": 31, "magnetic_order": "none"}, "notes_on_the_results": {"notes": ["Another cut of this face gives 1.22 J/m², as the mean of its two sides."]}, "run_times": {"this_property": ["The learned potential PET-OMat, first guess at the structure, which DFT may not use (4 atoms): 9 s on 4 vCPUs (AMD EPYC).", "The learned potential PET-OMat, screening and relaxations of candidate slabs, 3 runs (at most 112 atoms): from 30 s (1 face) to 2.4 min (12 faces) on 16 vCPUs, summing to 4.0 min.", "r²SCAN relaxation in a fixed cell, 5 runs (cell with vacuum): from 12 s (12 atoms, 81 k-points, 4 steps) to 3.2 min (40 atoms, 30 k-points, 4 steps) on 16 vCPUs (Intel Xeon), summing to 5.9 min.", "r²SCAN single point, 6 runs: from 32 s (8 atoms, 1,352 k-points) to 5.8 min (40 atoms, 63 k-points, cell with vacuum) on 16 vCPUs (Intel Xeon), summing to 12 min.", "r²SCAN single point, 4 runs: from 17 s (4 atoms, 13×13×13 k-mesh) to 1.9 min (4 atoms, 3,718 k-points) on 4 vCPUs (Intel Xeon), summing to 4.2 min.", "Together these used 6.2 vCPU-hours.", "These runs were for 5 cuts of its faces together."]}}